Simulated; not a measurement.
{"formula": "Ba2ZnAs2", "space_group": "Cmc2_1", "property": "relaxed structure and formation energy", "method": {"name": "r²SCAN+rVV10", "program": "dft"}, "notes": ["The hull is built from a list of measured and predicted phases of these elements, in the same method. Most of those were relaxed by a learned potential and then loosely by DFT, which in a few left the potential's cell as it was.", "A label such as Ba1 counts that element's sites, in the structure's order.", "The formation energy is relative to bcc Ba, hcp Zn and grey As."], "caution": "Some of these results are doubtful; see the notes after them.", "values": {"formation_energy_eV_per_atom": -1.135, "energy_above_hull_meV_per_atom": 38, "cohesive_energy_eV_per_atom": 3.59, "band_gap_eV": 0.38, "gap_is_direct": false, "least_direct_gap_eV": 0.53, "density_g_per_cm3": 5.16, "volume_Å3_per_atom": 31.55, "magnetic_order": "none", "dimensions_of_bonding": 3, "is_polar": true, "nearest_neighbours_Å": {"Zn–As": 2.48, "Ba–As": 3.26}, "neighbours": {"Ba1": "5 As (1 at 3.26, 2 at 3.30 and 2 at 3.33 Å) [BaAs₅ square pyramid; 1 more As at 3.86 Å]", "Ba2": "5 As (2 at 3.30, 1 at 3.31 and 2 at 3.32 Å) [distorted BaAs₅ square pyramid]", "Zn": "3 As (1 at 2.48 and 2 at 2.53 Å) [ZnAs₃, with angles of 117 and 120°]", "As1": "2 Zn at 2.53 Å (120° apart) and 4 Ba (1 at 3.26, 1 at 3.31 and 2 at 3.32 Å)", "As2": "1 Zn at 2.48 Å and 6 Ba (4 at 3.30 and 2 at 3.33 Å)"}, "shortest_distances_of_other_pairs_Å": {"Ba–Zn": 3.53}, "lowest_mixture_of_other_formulas": [{"formula": "Ba5As4", "space_group": "Cmce", "share_of_atoms": 0.586, "formation_energy_eV_per_atom": -1.375, "structure_is_by_analogy": true}, {"formula": "BaZn2As2", "space_group": "Pnma", "share_of_atoms": 0.349, "formation_energy_eV_per_atom": -0.846, "structure_is_from": "the Materials Project"}, {"formula": "BaZn13", "space_group": "Fm-3c", "share_of_atoms": 0.065, "formation_energy_eV_per_atom": -0.219, "structure_is_from": "the Materials Project"}], "energy_above_that_mixture_meV_per_atom": -20}, "measured": ["Measured on Ba2ZnAs2 (Ibam): volume 30.14 Å³/atom (200 K, diffraction)."], "structure": {"cell": {"a": 4.396, "b": 18.199, "c": 7.888}, "sites": [["Ba", "4a", 0, 0.0289, 0], ["Ba", "4a", 0, 0.2093, 0.3158], ["Zn", "4a", 0, 0.3836, 0.0979], ["As", "4a", 0, 0.1608, 0.7201], ["As", "4a", 0, 0.4258, 0.799]], "relaxed_in": "r²SCAN+rVV10", "before_relaxation": {"source": "a calculated one from the Open Quantum Materials Database", "space_group": "Cmc2_1", "cell": {"a": 4.502, "b": 17.443, "c": 8.119}, "sites": [["Ba", "4a", 0, 0.0363, 0], ["Ba", "4a", 0, 0.2079, 0.3289], ["Zn", "4a", 0, 0.4038, 0.1302], ["As", "4a", 0, 0.1626, 0.7129], ["As", "4a", 0, 0.4371, 0.8025]]}}, "notes_on_the_results": {"notes": ["DFT reaches this structure both by itself and after a learned potential has taken the relaxation's first steps. No distortion of lower symmetry was looked for, except any that an order of spins or orbitals brings, so the crystal may be unstable against one.", "With a gap as narrow as this crystal's, r²SCAN+rVV10 can put the wrong valley lowest, as it does in Ge.", "The crystal's relaxation moved far from the starting structure.", "Through its 5 As, Ba1 shares edges with 6 Ba, and corners with 11 Ba (Ba–As–Ba 112 to 148°) and 6 Zn. Through its 5 As, Ba2 shares edges with 4 Ba and 3 Zn, and corners with 11 Ba (Ba–As–Ba 92 to 148°) and 2 Zn. Through its 3 As, Zn shares edges with 3 Ba, and corners with 8 Ba and 2 Zn (Zn–As–Zn 120°).", "The crystal lies 38 meV per atom above another structure of this formula, a measured one (COD 4315625) in space group Ibam. That structure has a formation energy of −1.173 eV per atom and 30.2 Å³ per atom, and is listed with 10 atoms in its primitive cell. On its own mesh of k-points, that structure's gap is 0.9 eV in r²SCAN+rVV10 (a full calculation, which looks between those k-points, may find it up to 1 eV narrower, or closed).", "The relaxed crystal is itself among the listed phases, one built by analogy with a form of Ba₂CdAs₂.", "No moments survive from a start with parallel spins.", "The band gap is indirect, from Γ to a point near k = (0.46, 1, 0). The least direct gap lies at Γ. Here k is in the reciprocal axes of the conventional cell.", "In r²SCAN+rVV10, a gap as narrow as this crystal's is often half the real one, or less."], "on_the_method": {"known_error": "On compounds with a large volume per atom in our tests, it missed measured formation enthalpies by 0.06 eV per atom and volumes by 1.7% on average. Its competing phases and elements may have used any of our builds. Put on one zero, their energies agreed within 0.13 meV per atom in nine of ten, but about one magnetic run in fifty ended in another state."}}, "run_times": {"relaxation_and_ground_state": ["The learned potential PET-MAD, first guess at the structure, which DFT may not use (10 atoms): 8 s on 4 vCPUs (AMD EPYC).", "r²SCAN+rVV10 single point, 5 runs (10 atoms): from 21 s (36 k-points, spin-polarised) to 28 s (160 k-points) on 4 vCPUs (AMD EPYC), summing to 2.0 min.", "r²SCAN+rVV10 relaxation (10 atoms, 60 k-points, 5 steps): 11 s on 16 vCPUs (AMD EPYC).", "r²SCAN+rVV10 relaxation (10 atoms, 36 k-points, 7 steps): 24 s on 4 vCPUs (AMD EPYC).", "r²SCAN+rVV10 single point with band energies (10 atoms, 80 k-points, bands at 102 k-points): 12 s on 16 vCPUs (AMD EPYC).", "r²SCAN+rVV10 single point with band energies (10 atoms, 80 k-points, bands at 12 k-points): 21 s on 4 vCPUs (AMD EPYC).", "Together these used 18 vCPU-minutes."]}}